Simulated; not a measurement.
{"formula": "HgTlAt", "space_group": "P4/nmm", "property": "refractive index and optical absorption", "method": {"name": "r²SCAN with spin–orbit coupling, by independent particles, with the shift that would give HSE06's gap without the coupling, and without excitons, local fields or phonons", "program": "dft", "known_error": "In our tests it missed 15 measured gaps of compounds of Tl, Pb or Bi by 0.4 eV on average, mostly too low, and eight refractive indices were 4% too high."}, "notes": ["Each transition is smeared by 0.1 eV, which limits how well an onset is placed.", "In our tests on five halides of Tl or Pb, HSE06's gap with the coupling was 0.4 to 1.0 eV narrower than the measured one.", "The remaining notes are on the crystal's structure and ground state.", "Nearly all the compounds of At from which the hull is built are copies of like elements' compounds, so a missing competing phase is likelier than usual.", "Spin–orbit coupling, left out unless a result names it, is strong in At. In our r²SCAN tests it raised four astatides' formation energies by 0.2 eV per At atom, lowered KAtF₄'s by as much, and narrowed the astatides' gaps by up to 0.9 eV.", "Without spin–orbit coupling, a narrow gap in r²SCAN+rVV10 of a compound of Sb, Te, Hg or Tl can be too wide as well as too narrow.", "With spin–orbit coupling a gap in r²SCAN+rVV10 is usually too narrow, so it needn't be nearer the real one than the gap without."], "structure": {"origin_choice": 2, "cell": {"a": 4.887, "c": 8.983}, "sites": [["Hg", "2a", 0.75, 0.25, 0], ["Tl", "2c", 0.25, 0.25, 0.2762], ["At", "2c", 0.25, 0.25, 0.6557]], "relaxed_in": "r²SCAN+rVV10", "starting_structure": "a guess, made by putting other elements into another crystal's structure, with its cell estimated from like compounds, by learned potentials and a fit to DFT's volumes"}, "values": {"refractive_index_at_long_wavelengths": 3.59, "electronic_permittivity": 12.9, "refractive_index_at_589_nm": 4.42, "refractive_index_at_589_nm_by_polarisation": {"across c": 4.36, "along c": 4.53}, "birefringence_at_long_wavelengths": 0.028, "birefringence_at_589_nm": 0.162, "abbe_number": null, "onset_of_direct_absorption_at_1_per_μm_eV": 1.32, "onset_above_band_gap_eV": 0.81, "onset_of_direct_absorption_at_10_per_μm_eV": 1.57, "direct_absorption_at_589_nm_per_μm": 46, "efficiency_of_an_ideal_solar_cell_0.5_μm_thick_by_direct_absorption_percent": 7.7}, "ground_state": {"method": "r²SCAN+rVV10", "program": "dft", "energy_above_hull_meV_per_atom": 32, "magnetic_order": "none"}, "notes_on_the_results": {"notes": ["Every transition is moved up by 0.01 eV, which without the coupling would make the least direct gap 1.84 eV, as in HSE06. The coupling narrows r²SCAN's least direct gap by 0.52 eV, to 1.31 eV, which the shift makes 1.32 eV. It narrows r²SCAN's band gap by 0.16 eV, and the same change turns the 0.67 eV in HSE06 into 0.51 eV.", "All polarisations reach 1 per μm together, at 1.32 eV.", "Up to 8 eV, the mean ε₂, smoothed by 0.1 eV, has a peak of 20 at 2.4 eV.", "Light of 589 nm lies above the direct gap, so the index there is the real part of a complex one, which we haven't tested and which can change fast with the wavelength. The mean index doesn't rise from 656 nm to 486, where it is 4.85 and 3.49, so it has no Abbe number.", "Sunlight (AM1.5G) offers 66.4 mA/cm² above the band gap of 0.51 eV, of which a film 500 nm thick on a mirror, with no reflection at its front, absorbs 35.0 by direct transitions. With only the radiative loss of a perfect absorber with that gap, a film's efficiency would be 7.7%. With so indirect a gap a real film also absorbs with a phonon's help, as silicon does, and could be far more efficient.", "Without the coupling, by the same functional and shift, absorption would reach 1 per μm at 1.85 eV, which is 1.18 eV above its band gap of 0.67 eV; the spread between polarisations would be 0.23 eV; at 589 nm the absorption would be 7.8 per μm and the index 4.34; a film's efficiency would be 6.1%."]}, "run_times": {"this_property": ["r²SCAN single point, 2 runs (6 atoms): 7 s (75 k-points) and 14 s (192 k-points) on 4 vCPUs (Intel Xeon).", "r²SCAN single point with band energies, 2 runs (6 atoms, 75 k-points): 12 s (bands at 15 k-points) and 21 s (bands at 60 k-points) on 4 vCPUs (Intel Xeon).", "HSE06 single point with band energies (6 atoms, 64 k-points, bands at 3 k-points): 42 s on 16 vCPUs (Intel Xeon).", "r²SCAN+SOC single point with band energies (6 atoms, 75 k-points, with a search for the band edges over many further k-points): 3.8 min on 16 vCPUs (Intel Xeon).", "r²SCAN+SOC single point with independent-particle optics (6 atoms, 128 k-points, 8,192-point k-mesh for the optics, 74 empty bands): 27 min on 32 vCPUs (Intel Xeon).", "r²SCAN single point with independent-particle optics (6 atoms, 128 k-points, 8,192-point k-mesh for the optics, 37 empty bands): 3.2 min on 16 vCPUs (Intel Xeon).", "r²SCAN single point with independent-particle optics (6 atoms, 72 k-points, 37 empty bands, k·p interpolation between the k-points): 1.8 min on 4 vCPUs (Intel Xeon).", "Together these used 17 vCPU-hours."]}}